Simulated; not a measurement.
{"formula": "Ti2Sn3", "space_group": "Cmce", "property": "relaxed structure and formation energy", "method": {"name": "r²SCAN", "program": "dft", "known_error": "On alloys and other crystals with few anions or none in our tests, it missed measured formation enthalpies by 0.05 eV per atom and volumes by 1.5% on average."}, "notes": ["A learned potential took the relaxation's first steps, and DFT finished it. No distortion of lower symmetry was looked for, except any that an order of spins or orbitals brings, so the crystal may be unstable against one.", "The values with spin–orbit coupling rest on a further run, with no atom moved. All the others leave it out.", "The hull is built from a list of measured and predicted phases of these elements, in the same method. Most of those were relaxed by a learned potential and then loosely by DFT, which in a few left the potential's cell as it was.", "In our tests the cohesive energies of 22 transition metals missed by 0.4 eV per atom on average, and a compound carries its elements' errors in proportion.", "The states at the Fermi level are averaged over about 0.1 eV.", "A label such as Ti1 counts that element's sites, in the structure's order.", "The formation energy is relative to ω-Ti (lower in r²SCAN than its usual form) and grey Sn.", "Our list of phases has no other structure of this formula, so none was compared.", "r²SCAN puts grey tin, the reference for Sn, about 0.1 eV per atom too far below white tin, the metal (against the real difference in Mehl et al., arXiv:2010.07168). So a metal's formation energy can be about 0.1 eV too high for each Sn atom, as our fit to measured intermetallics also finds, with a wide scatter. That changes its energy above the hull only where elemental Sn is a competing phase."], "values": {"formation_energy_eV_per_atom": -0.303, "energy_above_hull_meV_per_atom": 0, "cohesive_energy_eV_per_atom": 4.13, "band_gap_eV": 0.0, "states_at_fermi_level_per_eV_per_atom": 0.39, "unenhanced_sommerfeld_coefficient_mJ_per_K2_per_mol_of_atoms": 0.93, "density_g_per_cm3": 7.17, "volume_Å3_per_atom": 20.94, "magnetic_order": "none", "formation_energy_with_spin_orbit_eV_per_atom": -0.301, "band_gap_with_spin_orbit_eV": 0.0, "states_at_fermi_level_with_spin_orbit_per_eV_per_atom": 0.39, "dimensions_of_bonding": 3, "is_polar": false, "nearest_neighbours_Å": {"Ti–Sn": 2.78}, "neighbours": {"Ti1": "7 Sn at 2.84 to 2.98 Å and 4 Ti (2 at 2.98 and 2 at 3.05 Å)", "Ti2": "8 Sn at 2.78 to 3.10 Å and 3 Ti (2 at 3.05 and 1 at 3.29 Å)", "Sn1": "5 Ti (2 at 2.84, 1 at 2.86 and 2 at 2.88 Å) and 8 Sn (2 at 2.98 and 6 at 3.39 to 3.60 Å)", "Sn2": "5 Ti (1 at 2.78, 2 at 2.84 and 2 at 3.10 Å) and 8 Sn at 3.23 to 3.63 Å", "Sn3": "5 Ti (1 at 2.88, 2 at 2.97 and 2 at 2.98 Å) and 8 Sn at 3.23 to 3.66 Å"}, "lowest_mixture_of_other_formulas": [{"formula": "Ti6Sn5", "space_group": "P6_3/mmc", "share_of_atoms": 0.733, "formation_energy_eV_per_atom": -0.397, "structure_is_from": "the Materials Project"}, {"formula": "Sn", "share_of_atoms": 0.267}], "energy_above_that_mixture_meV_per_atom": -12}, "structure": {"cell": {"a": 5.967, "b": 19.99, "c": 7.022}, "sites": [["Ti", "8e", 0.25, 0.1631, 0.25], ["Ti", "8f", 0, 0.0807, 0.5472], ["Sn", "8e", 0.25, 0.0202, 0.25], ["Sn", "8f", 0, 0.1213, 0.9263], ["Sn", "8f", 0, 0.2244, 0.5713]], "relaxed_in": "r²SCAN", "before_relaxation": {"source": "a measured one from the Crystallography Open Database", "space_group": "Cmce", "cell": {"a": 5.956, "b": 19.964, "c": 7.028}, "sites": [["Ti", "8e", 0.25, 0.1643, 0.25], ["Ti", "8f", 0, 0.0805, 0.5482], ["Sn", "8e", 0.25, 0.0207, 0.25], ["Sn", "8f", 0, 0.1214, 0.9268], ["Sn", "8f", 0, 0.2239, 0.5743]]}}, "measured": ["Measured at an unlisted temperature: a = 5.956 Å, b = 19.964 Å and c = 7.028 Å (Kleinke et al., Chemistry of Materials, 2000; COD 4000005). The relaxed volume is 0.2% larger. In the measured cell, the relaxed fractional coordinates put every atom within 0.03 Å of its measured place."], "notes_on_the_results": {"notes": ["The relaxed crystal is itself among the listed phases, one from the Materials Project, and the Materials Project or the COD lists a sample in its space group.", "No lower state came from starting with parallel or opposed spins."]}, "run_times": {"relaxation_and_ground_state": ["The learned potential PET-MAD, first guess at the structure, which DFT may not use (20 atoms): 14 s on 4 vCPUs (AMD EPYC).", "r²SCAN single point, 5 runs (20 atoms): from 14 s (72 k-points, light settings) to 3.8 min (72 k-points, spin-polarised, light settings) on 4 vCPUs, summing to 6.8 min.", "r²SCAN single point, 6 runs (spin-polarised, light settings): from 35 s (20 atoms, 72 k-points) to 2.9 min (40 atoms, 36 k-points) on 16 vCPUs, summing to 10 min.", "r²SCAN relaxation (20 atoms, 120 k-points, 6 steps): 12 s on one H100 GPU.", "r²SCAN single point with band energies (20 atoms, 144 k-points, bands at 114 k-points): 6 s on one H100 GPU.", "r²SCAN single point with density of states (20 atoms, 48 k-points, 384-point k-mesh for the density of states): 61 s on 4 vCPUs (Intel Xeon 6975P-C).", "r²SCAN+SOC single point with density of states (20 atoms, 48 k-points, 384-point k-mesh for the density of states): 17 s on one H100 GPU.", "Together these used 3.3 vCPU-hours and 35 s of an H100."]}}